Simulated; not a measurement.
{"formula": "CoCr2O4", "space_group": "Fd-3m", "property": "the electronic and static permittivities, Born charges and optical vibrations at Γ", "method": {"name": "the dielectric response, starting from the crystal as relaxed in r²SCAN0", "program": "our DFT code", "run_in": "r²SCAN, with HSE06's ε∞", "as_run": ["A magnet's response isn't set up here in r²SCAN0, so the crystal was relaxed again in r²SCAN. Its cell is then 0.3% larger, and its gap on the k-mesh is 1.68 eV."], "in_general": "Perturbation theory gives the electronic permittivity and, except in most magnets, the Born charges. Where it can't take the ground state's functional, another stands in. Harmonic vibrations give the ions' part. Against measurements, r²SCAN's electronic permittivity was typically 5% off (HSE06's 2%), at worst 31% high or 66% low, and the top frequency 3%. Across 120 crystals, r²SCAN's static permittivity was typically 4% off below 20, and 21% above. Our DFT code gives the electrons' response and force constants. A repeat uses VASP. Our own scripts take slopes where runs give only forces or Berry phases, impose symmetry and sum rules, find the modes, and apply Gonze and Lee's formulas.", "caveats": ["Our DFT code calculated the vibrations at Γ and the Born charges in r²SCAN, from the forces and the Berry phases with atoms moved, for the relaxed crystal, in its magnetic order. Perturbation theory here doesn't take that functional with spin, so the electronic permittivity is HSE06's, on the same structure. In our tests HSE06's electronic permittivity was 5% below the measured one in MnO, and 7 to 25% below PBEsol+U's in four oxides."]}, "notes": ["A magnet's response isn't set up here in r²SCAN0, so the crystal was relaxed again in r²SCAN. Its cell is then 0.3% larger, and its gap on the k-mesh is 1.68 eV.", "Our DFT code calculated the vibrations at Γ and the Born charges in r²SCAN, from the forces and the Berry phases with atoms moved, for the relaxed crystal, in its magnetic order. Perturbation theory here doesn't take that functional with spin, so the electronic permittivity is HSE06's, on the same structure. In our tests HSE06's electronic permittivity was 5% below the measured one in MnO, and 7 to 25% below PBEsol+U's in four oxides."], "values": {"electronic_permittivity": "4.72 (in HSE06, on the structure from r²SCAN)", "static_permittivity": 10.4, "refractive_index": "2.174 (in HSE06, on the structure from r²SCAN)", "birefringence": "0 (in HSE06, on the structure from r²SCAN)", "lowest_optical_vibration_at_Γ_in_cm⁻¹": "194 (in r²SCAN)", "highest_vibration_at_Γ_without_the_longitudinal_shift_in_cm⁻¹": "671 (in r²SCAN)", "highest_vibration_at_Γ_with_the_longitudinal_shift_in_cm⁻¹": 713}, "structure": {"origin_choice": 2, "cell": {"a": 8.305}, "sites": [["Co", "8a", 0.125, 0.125, 0.125], ["Cr", "16d", 0.5, 0.5, 0.5], ["O", "32e", 0.2621, 0.2621, 0.2621]], "relaxed_in": "r²SCAN0", "starting_structure": "a measured one from the Crystallography Open Database"}, "notes_on_the_results": {"notes": ["Electronic permittivity ε∞, with the ions held: 4.72. Well below the gap and above the vibrations, the mean gives a refractive index of 2.174.", "Born charges in e, as means over directions: Co +2.39, Cr +3.25 (principal values +2.79, +2.79 and +4.19), O −2.23.", "Static permittivity, with the ions free and the cell held: 10.4. Of the 5.72 that the ions add to the mean, 4.02 comes from the vibration at 469 cm⁻¹ (kinetic energy 67% O and 33% Cr), 0.72 from that at 584 cm⁻¹ (80% O and 18% Cr) and 0.67 from that at 209 cm⁻¹ (60% Co, 27% Cr and 13% O). The polar vibrations' mean frequency, weighted by what each adds and taken over inverse squares, is 389 cm⁻¹.", "Optical vibrations at Γ, without the longitudinal shift, in cm⁻¹: 194 (×3), 199 (×3), 209* (×3), 321 (×2), 392* (×3), 427 (×3), 444 (×3), 453 (×2), 469* (×3), 484 (×2), 499, 505 (×3), 584* (×3), 593 (×3), 641, 671. Those marked * are infrared-active. The lowest one's kinetic energy is 94% Co, and the highest one's 100% O. With the field that a long polar wave brings, the highest frequency in any direction is 713 cm⁻¹, and that vibration's kinetic energy is 72% O and 25% Cr.", "For comparison, the crystal was relaxed again and calculated wholly in PBEsol, with a U of 3.32 eV on Co and 2.8 eV on Cr. Its volume there is 0.3% larger. That gives a mean electronic permittivity of 6.08 and a static one of 11.2, with the lowest vibration at 192 cm⁻¹."]}, "run_times": {"this_calculation": ["Our DFT code, r²SCAN relaxation (14 atoms, 4×4×4 k-mesh, spin-polarised, 4 steps): 20 s on 4 vCPUs (AMD EPYC).", "Our DFT code, r²SCAN single point (14 atoms, 7×7×7 k-mesh, spin-polarised): 62 s on 4 vCPUs (AMD EPYC).", "Our DFT code, r²SCAN single point with band energies (14 atoms, 7×7×7 k-mesh, bands at 34 k-points, spin-polarised): 7 s on 16 vCPUs (AMD EPYC).", "Our DFT code, r²SCAN single point with band energies, 2 runs (14 atoms, 7×7×7 k-mesh, spin-polarised): 32 s (bands at 6 k-points) and 37 s (bands at 20 k-points) on 4 vCPUs (AMD EPYC).", "Our DFT code, r²SCAN finite-difference Γ-point phonons with their ground state (14 atoms, 5×5×5 k-mesh, spin-polarised): 56 s on 16 vCPUs (AMD EPYC).", "Our DFT code, r²SCAN single point with Berry-phase polarisation, 5 runs (14 atoms, 5×5×5 k-mesh, spin-polarised): 51 to 87 s each on 4 vCPUs (AMD EPYC), summing to 5.8 min.", "Our DFT code, HSE06 single point (14 atoms, 3×3×3 k-mesh, spin-polarised): 22 s on 16 vCPUs (Intel Xeon).", "Our DFT code, HSE06 DFPT permittivity and Born charges with their ground state (14 atoms, 3×3×3 k-mesh, spin-polarised): 97 s on 16 vCPUs (Intel Xeon).", "Our DFT code, PBEsol+U single point, 5 runs (14 atoms, spin-polarised): from 9 s (4×4×4 k-mesh, light settings) to 40 s (7×7×7 k-mesh) on 4 vCPUs (AMD EPYC), summing to 90 s.", "Our DFT code, PBEsol+U search for the lowest filling of the orbitals, 2 runs (14 atoms, 16 k-points, spin-polarised, light settings): 7 to 12 s each on 4 vCPUs (AMD EPYC).", "Our DFT code, PBEsol+U relaxation (14 atoms, 4×4×4 k-mesh, spin-polarised, 4 steps): 65 s on 4 vCPUs (AMD EPYC).", "Our DFT code, PBEsol+U single point with band energies, 4 runs (14 atoms, 7×7×7 k-mesh, spin-polarised): from 23 s (bands at 15 k-points) to 36 s (bands at 21 k-points) on 4 vCPUs (AMD EPYC), summing to 2.1 min.", "Our DFT code, PBEsol+U DFPT Γ-point phonons, permittivity and Born charges with their ground state (14 atoms, 5×5×5 k-mesh, spin-polarised): 2.0 min on 16 vCPUs (AMD EPYC).", "Together these used 2.2 vCPU-hours."]}}